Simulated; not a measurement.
{"material": "amorphous Al₆₀Si₂₂Hf₁₈ oxynitride with 46% N", "family": "amorphous high-κ oxides", "design": {"base": "Al", "second": "Hf", "second_percent": 18, "third": "Si", "third_percent": 22, "fourth": null, "fourth_percent": 0, "nitrogen": 46}, "nominal_atomic_percent": {"Al": 25.19, "Hf": 7.56, "N": 26.69, "O": 31.33, "Si": 9.24}, "method": "One cell of this glass, which learned potentials quenched from the melt and DFT then relaxed. One cell's values scatter about the glass's. Springs kept the hot anions from pairing. So fast a quench leaves more disorder than a real glass has, and the composition may really crystallise or unmix. VASP then calculated the cells in r²SCAN+rVV10 at one k-point, without spin. A cell counts as relaxed if no force is over 0.15 eV/Å. A learned potential proposes how the ions follow a strain or a field, and directions in which it slides are pinned. That can leave one cell's modulus a fifth too high. The moduli are Voigt's averages, an upper bound. Neighbours are counted within 1.32 times the cation's usual distance to its three nearest anions, and their means are over the cations. The mean bond length averages each kind of bond's median. The formation energy is from the elements' crystals and molecules, whose runs had their own cutoff and k-meshes, with no correction. The electrons' responses are plain r²SCAN's. The spectrum is of independent electrons on a finer mesh, with the empty bands raised by HSE06's shift. Tauc's line is fitted where α is 30,000 to 200,000 per cm, and no gap is given where it ends well below the cells' lowest transitions. The index is at 633 nm, from ε∞ in a finite field, with that spectrum's dispersion.", "check_against_measurements": {"summary": "Against measurements on dense films and bulk glasses of oxides and oxynitrides, this method's mean error, and its root-mean-square error in a change, were: density 1% low and 5% (45 cases); Young's modulus 18% low and 21% (29 cases); index 1% high and 3% (34 cases); dielectric constant κ 3% low and 37% (76 cases); Tauc gap 13% low and 23% (31 cases, and 1 with no value). Over amorphous materials of all sorts, they were 1% high and 2% for 50 bond lengths, and 1% high and 13% for 53 coordination numbers. No formation energy or thermal conductivity was compared.", "properties": {"density": {"bar": "met", "least_change_taken_as_resolved": "12%"}, "Young's modulus": {"bar": "missed, with an error in a change of 21% (23% among films), against a bar of 11% and 64% for predicting no change", "least_change_taken_as_resolved": "26%"}, "refractive index": {"bar": "missed, with an error in a change of 4.1% among films, against a bar of 3.5% and 19% for predicting no change", "least_change_taken_as_resolved": "7%"}, "dielectric constant κ": {"bar": "missed, with an error in a change of 37% (45% among films), against a bar of 15% and 90% for predicting no change", "least_change_taken_as_resolved": "57%"}, "Tauc gap": {"bar": "missed, with an error in a change of 23%, against a bar of 9% and 39% for predicting no change", "least_change_taken_as_resolved": "26%"}, "mean bond length": {"bar": "missed, with an error in a change of 2.7% among films, against a bar of 2% and 22% for predicting no change", "least_change_taken_as_resolved": "4%"}, "mean coordination number": {"bar": "missed, with an error in a change of 13% (15% among films), against a bar of 10% and 69% for predicting no change", "least_change_taken_as_resolved": "17%"}}}, "atoms_in_the_cell": {"Al": 25, "Hf": 8, "N": 27, "O": 31, "Si": 9}, "density_g_per_cm3": 4.745, "youngs_modulus_gpa": 192.824, "mean_coordination": 4.524, "mean_bond_length_angstrom": 1.893, "formation_energy_ev_per_atom": -2.314, "bulk_modulus_gpa": 132.48, "shear_modulus_gpa": 76.675, "failures": [], "structure_from_the_learned_potential": {"cubic_cell_side_angstrom": 10.479, "positions_angstrom": {"Al": [[6.27, 7.051, 7.646], [4.582, 9.973, 1.532], [4.244, 5.534, 9.699], [5.686, 0.8, 3.537], [4.948, 8.746, 5.082], [9.046, 7.533, 1.186], [5.203, 3.527, 4.238], [8.426, 2.388, 6.277], [2.736, 10.297, 4.198], [1.229, 8.16, 2.736], [3.176, 3.895, 1.544], [3.015, 8.762, 10.379], [7.025, 1.749, 8.724], [8.968, 5.288, 5.696], [9.269, 0.155, 10.439], [2.084, 3.861, 9.238], [2.546, 2.428, 3.777], [9.545, 7.696, 4.605], [2.083, 7.569, 5.243], [5.735, 9.967, 7.916], [3.765, 1.559, 9.467], [2.913, 9.695, 7.276], [3.402, 1.926, 6.663], [0.421, 2.046, 5.433], [10.376, 9.273, 7.622]], "Hf": [[9.742, 10.439, 3.063], [3.942, 7.087, 2.36], [0.714, 5.237, 3.387], [0.132, 2.973, 1.19], [7.94, 9.915, 5.699], [8.042, 3.098, 3.135], [0.552, 1.553, 8.626], [6.542, 5.139, 1.31]], "N": [[2.049, 7.657, 1.051], [6.054, 0.472, 1.793], [3.17, 0.149, 0.372], [6.761, 3.141, 1.528], [2.416, 2.374, 8.196], [9.121, 8.381, 6.502], [4.621, 3.203, 5.996], [1.52, 4.842, 1.445], [4.636, 8.317, 0.714], [1.371, 10.109, 2.687], [9.281, 1.718, 2.33], [3.212, 9.036, 5.579], [0.272, 7.615, 8.325], [4.168, 0.445, 7.794], [6.342, 4.876, 3.547], [4.502, 5.399, 1.074], [0.492, 0.964, 0.193], [2.286, 6.741, 3.598], [9.217, 0.968, 5.16], [7.998, 1.415, 10.196], [1.928, 2.251, 2.013], [9.101, 5.397, 7.496], [7.225, 3.26, 7.592], [7.222, 7.18, 0.926], [2.263, 5.777, 9.384], [6.091, 5.656, 6.41], [2.13, 1.352, 5.294]], "O": [[7.538, 4.754, 9.9], [10.062, 7.262, 2.742], [0.687, 8.565, 4.626], [6.291, 9.284, 9.422], [5.852, 8.555, 6.76], [3.341, 3.231, 10.374], [10.167, 6.509, 0.238], [6.464, 2.212, 4.206], [3.705, 3.727, 3.287], [0.993, 3.472, 4.371], [5.347, 7.234, 4.227], [3.991, 9.143, 3.075], [7.082, 0.574, 7.348], [8.521, 9.07, 3.947], [5.562, 1.758, 9.797], [6.089, 10.053, 4.737], [1.284, 10.325, 7.503], [9.273, 9.356, 1.205], [2.267, 6.616, 6.706], [7.983, 6.563, 4.844], [9.502, 4.408, 2.455], [3.944, 1.101, 3.63], [4.773, 4.423, 8.455], [8.604, 3.709, 5.12], [10.081, 2.461, 7.029], [0.394, 3.433, 9.656], [9.563, 10.385, 8.684], [7.783, 7.321, 8.504], [2.811, 8.363, 8.617], [5.374, 6.86, 9.189], [10.379, 6.08, 5.072]], "Si": [[8.028, 4.545, 8.442], [6.414, 6.069, 4.726], [1.272, 6.225, 0.441], [9.211, 7.114, 7.781], [6.636, 1.655, 0.732], [6.09, 7.96, 10.368], [1.781, 0.684, 1.303], [5.513, 4.149, 7.049], [1.834, 7.001, 8.192]]}}, "structure_relaxed_by_dft": {"cubic_cell_side_angstrom": 10.416, "positions_angstrom": {"Al": [[6.246, 7.042, 7.597], [4.572, 9.913, 1.527], [4.221, 5.506, 9.649], [5.649, 0.829, 3.517], [4.897, 8.724, 4.976], [8.988, 7.479, 1.179], [5.152, 3.52, 4.218], [8.239, 2.276, 6.232], [2.691, 10.251, 4.18], [1.233, 8.112, 2.703], [3.138, 3.867, 1.537], [3.001, 8.718, 10.319], [6.996, 1.8, 8.688], [8.98, 5.197, 5.674], [9.222, 0.153, 10.385], [2.06, 3.839, 9.162], [2.495, 2.431, 3.759], [9.49, 7.617, 4.581], [2.069, 7.508, 5.207], [5.734, 9.956, 7.85], [3.738, 1.566, 9.405], [2.909, 9.642, 7.245], [3.357, 1.93, 6.605], [0.343, 2.032, 5.403], [10.312, 9.217, 7.565]], "Hf": [[9.685, 10.348, 3.067], [3.976, 7.037, 2.369], [0.713, 5.208, 3.353], [0.099, 2.972, 1.148], [7.869, 9.79, 5.642], [8.023, 3.041, 3.149], [0.518, 1.535, 8.553], [6.508, 5.1, 1.338]], "N": [[2.034, 7.617, 1.033], [6.056, 0.449, 1.793], [3.171, 0.161, 0.366], [6.691, 3.099, 1.579], [2.377, 2.362, 8.125], [9.066, 8.296, 6.465], [4.569, 3.208, 5.962], [1.488, 4.814, 1.416], [4.613, 8.267, 0.71], [1.378, 10.052, 2.662], [9.247, 1.68, 2.296], [3.184, 8.987, 5.551], [0.305, 7.577, 8.277], [4.157, 0.471, 7.73], [6.291, 4.85, 3.529], [4.47, 5.36, 1.075], [0.502, 0.952, 0.174], [2.295, 6.708, 3.555], [9.124, 0.928, 5.08], [7.992, 1.456, 10.141], [1.906, 2.265, 1.995], [9.106, 5.34, 7.469], [7.14, 3.291, 7.554], [7.171, 7.135, 0.944], [2.26, 5.743, 9.326], [6.035, 5.648, 6.382], [2.067, 1.351, 5.258]], "O": [[7.529, 4.694, 9.881], [10.009, 7.185, 2.724], [0.675, 8.519, 4.581], [6.28, 9.244, 9.347], [5.888, 8.551, 6.689], [3.302, 3.203, 10.309], [10.086, 6.469, 0.204], [6.427, 2.21, 4.242], [3.646, 3.743, 3.288], [0.923, 3.449, 4.35], [5.354, 7.207, 4.186], [4.007, 9.094, 3.09], [7.084, 0.669, 7.256], [8.44, 8.956, 3.912], [5.538, 1.743, 9.747], [6.044, 10.022, 4.702], [1.282, 10.264, 7.455], [9.225, 9.288, 1.201], [2.282, 6.541, 6.654], [7.979, 6.469, 4.824], [9.414, 4.386, 2.429], [3.908, 1.126, 3.608], [4.729, 4.388, 8.424], [8.532, 3.641, 5.118], [9.911, 2.388, 6.994], [0.361, 3.424, 9.564], [9.49, 10.295, 8.635], [7.756, 7.235, 8.484], [2.832, 8.317, 8.559], [5.34, 6.83, 9.126], [10.369, 6.04, 5.06]], "Si": [[8.014, 4.516, 8.413], [6.395, 6.028, 4.714], [1.258, 6.195, 0.416], [9.188, 7.048, 7.753], [6.618, 1.646, 0.741], [6.067, 7.919, 10.306], [1.78, 0.7, 1.291], [5.471, 4.136, 7.02], [1.853, 6.958, 8.135]]}}, "run_times": ["melt and quench on the learned potential PET-MAD-S 1.6 (with VASP's single points, to correct its pressure), 6 runs (98 to 100 atoms): 6,258 to 7,041 s each on 4 vCPUs (AMD EPYC, Intel Xeon).", "r²SCAN+rVV10 relaxation in VASP, 6 runs (98 to 100 atoms): 199 to 615 s each on 16 vCPUs (AMD EPYC, Intel Xeon).", "r²SCAN response to a field in VASP, 4 runs (100 atoms): 523 to 1,147 s each on 16 vCPUs (AMD EPYC, Intel Xeon).", "r²SCAN+rVV10 force constants in VASP, 4 runs (100 atoms): 520 to 780 s each on 16 vCPUs (AMD EPYC, Intel Xeon).", "r²SCAN+rVV10 elastic constants in VASP, 6 runs (98 to 100 atoms): 817 to 1,054 s each on 16 vCPUs (AMD EPYC).", "HSE06 levels in VASP, 4 runs (100 atoms): 136 to 187 s each on 16 vCPUs (AMD EPYC).", "r²SCAN optical spectrum in VASP, 4 runs (100 atoms): 518 to 714 s each on 16 vCPUs (AMD EPYC)."]}